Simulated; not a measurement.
{"formula": "AcZnSnH", "space_group": "P3m1", "property": "effective masses", "method": {"name": "r²SCAN without spin–orbit coupling or phonons, as the bare bands' conductivity masses, averaged over each edge's carriers at 300 K", "program": "The DFT code and BoltzTraP2 26.3.1", "known_error": "In our tests against HSE06 with spin–orbit coupling, r²SCAN's mean masses were 8% off for the electrons of 12 semiconductors and 13% off for the holes of nine, which were mostly too light."}, "notes": ["A carrier's mass is the harmonic mean over directions.", "The distance to the next band is the least at one k-point, among the states within 0.1 eV of the edge.", "Spin–orbit coupling on its heavy atoms can change the masses markedly.", "Spin–orbit coupling splits a degenerate valence top, and can make the holes' density-of-states mass lighter.", "Coordinates of k are in the reciprocal axes of the conventional cell.", "The remaining notes are on the crystal's structure and ground state.", "With spin–orbit coupling a gap in r²SCAN is usually too narrow, so it needn't be nearer the real one than the gap without."], "caution": "Some of these results are doubtful; see the notes after them.", "values": {"electron_mass_mₑ": 0.44, "electron_masses_by_direction_mₑ": {"in the ab plane": 0.41, "along c": 0.5}, "electron_density_of_states_mass_mₑ": 1.7, "effective_density_of_conduction_states_at_300_K_per_cm3": 5.5e+19, "conduction_bottom_at": "Γ", "distance_to_the_next_conduction_band_eV": 1.09, "hole_mass_mₑ": 0.14, "hole_masses_by_direction_mₑ": {"in the ab plane": 0.11, "along c": 0.43}, "hole_density_of_states_mass_mₑ": 0.26, "effective_density_of_valence_states_at_300_K_per_cm3": 3.3e+18, "valence_top_at": "A", "distance_to_the_next_valence_band_eV": 0.0}, "structure": {"cell": {"a": 4.542, "c": 4.818}, "sites": [["Ac", "1a", 0, 0, 0], ["Zn", "1b", "1/3", "2/3", 0.4408], ["Sn", "1c", "2/3", "1/3", 0.5287], ["H", "1b", "1/3", "2/3", 0.0687]], "relaxed_in": "r²SCAN", "starting_structure": "a calculated one from the Alexandria database"}, "ground_state": {"method": "r²SCAN", "program": "dft", "energy_above_hull_meV_per_atom": 0, "magnetic_order": "none"}, "notes_on_the_results": {"notes": ["Two bands meet at the valence top, to within 5 meV.", "HSE06 puts the conduction bottom near k = (0.41, 0, 0.05), so the electrons' masses may differ from these.", "The remaining notes are on the crystal's structure and ground state.", "At its size, the gap in r²SCAN is typically 20 to 40% too narrow, by our tests, and can be under half the real one."]}, "run_times": {"this_property": ["r²SCAN single point with band energies, 5 runs (4 atoms, 336 k-points): from 14 s (bands at 88 k-points) to 47 s (bands at 257 k-points) on 4 vCPUs, summing to 2.2 min.", "BoltzTraP2, band interpolation and Boltzmann transport (4 atoms, 4 bands, 584 irreducible k-points): 10 s on 4 vCPUs (Intel Xeon).", "Together these used 9.7 vCPU-minutes."]}}